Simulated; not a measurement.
{"formula": "HfCoSb", "space_group": "F-43m", "property": "the elastic constants, and the bulk, shear and Young's moduli", "method": {"name": "small strains, starting from the crystal as relaxed in PBE+U (U = 3.32 eV on Co)", "program": "our DFT code", "run_in": "PBE+U", "as_run": ["Our DFT code strained the relaxed crystal, in PBE+U."], "in_general": "The cell is strained slightly along each independent direction, its atoms are relaxed, and the elastic constants are read from the stresses, in the ground state's own method and magnetic order. The moduli are Hill's means for a dense polycrystal at 0 K. They say how a perfect crystal gives at first, and nothing of when it yields or breaks. Our DFT code, VASP or ABINIT gives the forces and stresses, and our own scripts fit the constants to them. Outside our DFT code they also relax the atoms, and they correct VASP's stress for its cutoff."}, "notes": ["Our DFT code strained the relaxed crystal, in PBE+U."], "structure": {"cell": {"a": 6.065}, "sites": [["Hf", "4a", 0, 0, 0], ["Co", "4c", 0.25, 0.25, 0.25], ["Sb", "4b", 0.5, 0.5, 0.5]], "relaxed_in": "PBE+U (U = 3.32 eV on Co)", "starting_structure": "a calculated one from the Open Quantum Materials Database"}, "values": {"bulk_modulus_in_GPa": 142, "shear_modulus_in_GPa": 82, "Young's_modulus_in_GPa": 207}, "notes_on_the_results": {"notes": ["Elastic constants in GPa (atoms relaxed under strains of about 1%): C₁₁ = 272, C₁₂ = 76.7, C₄₄ = 73.5.", "A polycrystal, by Hill's mean: bulk modulus 142 GPa, shear modulus 82.4 GPa, Young's modulus 207 GPa, Poisson's ratio 0.26."]}, "run_times": {"this_calculation": ["Our DFT code, PBE+U relaxation in a fixed cell for the elastic constants, 2 runs (3 atoms, 7×7×7 k-mesh, 3 steps): 7 s each on 4 vCPUs (AMD EPYC)."]}}